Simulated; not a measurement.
{"formula": "GaAlO2", "space_group": "R-3m", "property": "electric field gradients and quadrupole couplings", "method": {"name": "r²SCAN", "program": "dft", "known_error": "These runs use's own PAW data, which differ from the ground state's."}, "notes": ["The gradients are for atoms at rest. Vzz is the tensor's principal value of largest size. A coupling is the size of eQVzz/h, for the isotope's tabulated quadrupole moment Q (Stone, IAEA, INDC(NDS)-0833, 2021)."], "caution": "Some of these results are doubtful; see the notes after them.", "structure": {"cell": {"a": 2.801, "c": 18.183}, "sites": [["Ga", "3a", 0, 0, 0], ["Al", "3b", 0, 0, 0.5], ["O", "6c", 0, 0, 0.1128]], "relaxed_in": "r²SCAN", "starting_structure": "a calculated one from the Alexandria database"}, "values": {"sites": {"Ga": {"Vzz_1e21_V_per_m2": 1.97, "asymmetry": 0.0, "isotope": "69Ga", "quadrupole_coupling_size_MHz": 8.17, "highest_NQR_line_MHz": 4.08}, "Al": {"Vzz_1e21_V_per_m2": 0.87, "asymmetry": 0.0, "Vzz_axis": "along c", "isotope": "27Al", "quadrupole_coupling_size_MHz": 3.07, "highest_NQR_line_MHz": 0.922}, "O": {"Vzz_1e21_V_per_m2": 2.89, "asymmetry": 0.0, "isotope": "17O", "quadrupole_coupling_size_MHz": 1.79, "highest_NQR_line_MHz": 0.537}}}, "ground_state": {"method": "r²SCAN", "program": "dft", "energy_above_hull_meV_per_atom": 97, "magnetic_order": "none"}, "notes_on_the_results": {"notes": ["By Löwdin's projections in the DFT code, Al's p orbital along the axis of Vzz holds 0.41 electrons, and the two across it 0.42 each on average. These counts move charge from anions to cations, so they compare only between sites with like neighbours, and to about 0.03 electron. In our tests an imbalance of under 0.2 electron followed the gradient poorly.", "At Ga and O, a coarser mesh of k-points may change the gradient by up to a quarter, or by 0.04 × 10²¹ V/m² where it is small.", "The remaining notes are on the crystal's structure and ground state.", "The ground state's bands, in r²SCAN, touch or overlap only slightly, and that functional can close a real gap."]}, "run_times": {"this_property": ["r²SCAN single point with electric field gradients (4 atoms, 25,600 k-points): 42 s on 4 vCPUs (Intel Xeon).", "r²SCAN single point with electric field gradients on a coarser k-mesh as a check (4 atoms, 10,800 k-points): 30 s on 4 vCPUs (Intel Xeon).", "r²SCAN single point (4 atoms, 968 k-points): 4 s on 4 vCPUs (AMD EPYC).", "Together these used 5.1 vCPU-minutes."]}}